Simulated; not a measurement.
{"formula": "ZrMnGe2", "space_group": "Pbam", "property": "magnetic ground state among collinear orders", "method": {"name": "r²SCAN", "program": "dft", "known_error": "On metals of V to Ni other than oxides and halides in our tests, it told rightly whether a magnet has a net moment or is an antiferromagnet in 82 of 96, made strong magnets' net moments 14% too large on average, and gave moments to 13 of 22 that have no magnetic order. Its competing phases and elements may have used any of our builds. Put on one zero, their energies agreed within 0.13 meV per atom in nine of ten, but about one magnetic run in fifty ended in another state."}, "notes": ["The moments are spins alone, and a site's is that within a sphere whose radius is about 0.4 of its atom's shortest bond.", "A label such as Mn1 counts that element's sites, in the structure's order.", "Plain r²SCAN's moments in the antiferromagnetic metals that we tested were about right where the measured ones are large, but 1 to 2 μB too high where those are about 2 μB or less. Plain r²SCAN also gives moments, small or large, to many metals that have no magnetic order."], "caution": "Some of these results are doubtful; see the notes after them.", "structure": {"cell": {"a": 9.486, "b": 10.388, "c": 8.022}, "sites": [["Zr", "4g", 0.167, 0.1814, 0], ["Zr", "8i", 0.1718, 0.4531, 0.2469], ["Mn", "4e", 0, 0, 0.2467], ["Mn", "8i", 0.0835, 0.7512, 0.2535], ["Ge", "4g", 0.0406, 0.6176, 0], ["Ge", "4g", 0.1307, 0.8981, 0], ["Ge", "4h", 0.0349, 0.6149, 0.5], ["Ge", "4h", 0.1261, 0.9077, 0.5], ["Ge", "8i", 0.1671, 0.1816, 0.3437]], "relaxed_in": "r²SCAN", "starting_structure": "a calculated one from the Materials Project"}, "values": {"magnetic_order": "antiferromagnetic", "kind_of_order_is_decided_in_this_method": true, "net_moment_μB_per_formula_unit": 0.0, "site_moments_μB": {"Mn1": [3.0, -3.0], "Mn2": [3.11, -3.11], "Ge3": [0.04, -0.04], "Ge4": [0.09, -0.09], "Ge5": [0.09, -0.09]}, "list_of_orders": [{"order": "the ground state's order (spins opposed in none of the Mn1–Mn2 pairs at 2.71 Å, all of the Mn1–Mn1 pairs at 3.95 Å, none of the Mn2–Mn2 pairs at 3.97 Å, none of the Mn1–Mn2 pairs at 4.73 Å and none of the Mn2–Mn2 pairs at 5.45 Å)", "energy_meV_per_magnetic_atom": -25}, {"order": "spins opposed in none of the Mn1–Mn2 pairs at 2.71 Å, all of the Mn1–Mn1 pairs at 3.95 Å, none of the Mn2–Mn2 pairs at 3.97 Å, all of the Mn1–Mn2 pairs at 4.73 Å and none of the Mn2–Mn2 pairs at 5.45 Å", "energy_meV_per_magnetic_atom": -0.7}, {"order": "parallel spins", "energy_meV_per_magnetic_atom": 0}, {"order": "spins opposed in all of the Mn1–Mn2 pairs at 2.71 Å, none of the Mn1–Mn1 pairs at 3.95 Å, none of the Mn2–Mn2 pairs at 3.97 Å, all of the Mn1–Mn2 pairs at 4.73 Å and none of the Mn2–Mn2 pairs at 5.45 Å", "energy_meV_per_magnetic_atom": 74}]}, "ground_state": {"method": "r²SCAN", "program": "dft", "energy_above_hull_meV_per_atom": 0}, "notes_on_the_results": {"notes": ["By their coarse meshes of k-points, the list's energies can be several meV off.", "Spins are parallel out to 2.70 Å, and opposed in all of the Mn1–Mn1 pairs at 3.96 Å and in none at 4.06 Å. The spins form (001) layers 4.0 Å apart, two up and two down.", "This is the lowest state found from 24 collinear starts. The list's distances and energies, per Mn, are from rougher runs with fewer k-points, on the structure relaxed from parallel spins. With the two compared states relaxed and with the full k-points, this state lies 26 meV per Mn below parallel spins. The list leaves out further states, from +2.2 up."]}}